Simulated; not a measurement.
{"formula": "YSc4Ni5", "space_group": "P4/mmm", "property": "Bader charges", "method": {"name": "r²SCAN, with Bader's analysis of the density", "program": "our DFT code", "known_error": "In our tests on over 100 crystals, our DFT code's and VASP's mean charges of an element differed by 0.01 e in the median, and by about 0.3 e at most, in perchlorates, where our DFT code's match a calculation with all the electrons."}, "notes": ["A Bader charge is not an oxidation state: in a salt it's usually smaller, and in an alloy it also counts how the atoms share the space.", "Our own script averages the atoms' charges, and gives any maximum of the density on a bond between two like atoms of a non-metal or metalloid to those atoms.", "Electrons between the atoms, as in an electride, count as an atom's unless the density has a maximum there."], "values": {"mean_charges_e": {"Y": 1.46, "Sc": 1.48, "Ni": -1.48}, "mean_basin_volumes_Å3": {"Y": 15.5, "Sc": 10.9, "Ni": 20.7}}, "structure": {"cell": {"a": 3.191, "c": 15.945}, "sites": [["Y", "1a", 0, 0, 0], ["Sc", "2g", 0, 0, 0.2082], ["Sc", "2g", 0, 0, 0.403], ["Ni", "1d", 0.5, 0.5, 0.5], ["Ni", "2h", 0.5, 0.5, 0.1187], ["Ni", "2h", 0.5, 0.5, 0.3079]], "relaxed_in": "r²SCAN", "starting_structure": "a calculated one from the Alexandria database"}, "ground_state": {"method": "r²SCAN", "program": "our DFT code", "energy_above_hull_meV_per_atom": 19, "magnetic_order": "none"}, "run_times": {"this_property": ["Our DFT code, r²SCAN single point with Bader charges (10 atoms, 512 k-points): 20 s on 4 vCPUs (AMD EPYC)."]}}